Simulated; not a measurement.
{"material": "amorphous SiO₂/largely crystalline HfO₂ with an oxide layer of 50% Be and 50% P", "family": "dipole layers between amorphous silica and largely crystalline hafnia", "design": {"dopant": "Be", "codopant": "P", "share": 50}, "added_cations_1e14_per_cm2": {"Be": 3.63, "P": 3.63}, "method": "Learned potentials made this structure. NEP89 quenched the two films, and PET-MAD relaxed them, and then, with every mass set to 25 u, melted the middle of the stack at 5000 K, held it at 3200 K for 4.5 ps, cooled it to 1400 K in 9 ps and then to 100 K, and relaxed it. r²SCAN at 500 eV (PAW, Γ point, dipole correction) then relaxed it for up to 12 steps, towards 0.12 eV/Å. Atoms tagged 0 stayed where the potentials put them, and those tagged 2 moved as one body. The undoped stacks' and crystalline oxides' values were calculated beforehand in the DFT code, with the same PAW files. A threshold shift is the vacuum step of a blank, which is the same stack with a layer of HfO₂, less this stack's. In trials with P alone, no chain of bonds joined the silica to the hafnia in 3 of 16 cells. The shift of such a cell is that of two separate faces with the oxide between them, and not of a bonded gate stack.", "check_against_measurements": "This method missed its check: for six elements, differences between mean shifts were 0.32 V off, where 0.25 was allowed and predicting no change gives 0.44. That supports a large change's direction, and not its size. The other quantities are unchecked. No measured shift was compared for Be. No measured shift was compared for P.", "limits": "There is no silicon channel, gate metal or fixed charge, and the layer was put at the interface by hand. The potentials have no explicit long-range electrostatics. PET-MAD's energies favour large dipoles more than r²SCAN's do, so it probably exaggerates differences between layers. The slab's free faces can set its gap. The melt's height is fixed by an assumed volume for each oxide, which the added thickness mostly repeats.", "note": "This is one small glass. Its step scatters from glass to glass by 0.6 to 1.2 V, depending on the layer, so only the mean of many is a prediction. A state's shares are as the DFT code divides it among the atoms, and another division would give other shares.", "zero_of_the_shifts": "The blank only adds HfO₂ to HfO₂, which should shift nothing, yet its vacuum step lies 0.26 ± 0.05 V from that of the stack with no layer, for an unknown cause. So the zero of these shifts is unsure by about that much, and those from the blank were mostly more negative than the measured ones. This layer's mean shift is negative from the blank and positive from the stack with no layer, so the calculation doesn't show which way it moves a threshold.", "threshold_shift_of_all_cells_V": {"mean": -0.254, "standard_error": 0.106, "cells": 126, "mean_from_the_stack_with_no_layer": 0.026}, "r2SCAN": {"vacuum_step_hafnia_less_silica_eV": -1.751, "slab_gap_eV": 4.237, "highest_filled_state_shares": {"Si": 0.0, "O": 0.93, "Hf": 0.04, "P": 0.0, "Be": 0.03}, "lowest_empty_state_shares": {"Si": 0.0, "O": 0.4, "Hf": 0.6, "P": 0.0, "Be": 0.0}, "threshold_shift_V": 0.9, "largest_force_left_eV_per_angstrom": 0.069, "dopants": {"Be": {"effective_coordination_number": 2.92, "oxygen_bond_angstrom": 1.547, "share_of_its_oxygens_on_Si": 0.36, "share_of_its_oxygens_on_Hf": 0.64}, "P": {"effective_coordination_number": 3.96, "oxygen_bond_angstrom": 1.535, "share_of_its_oxygens_on_Si": 0.13, "share_of_its_oxygens_on_Hf": 0.73}}, "Si_O_Si_bridges": 44, "oxygens_on_one_Si": 8, "O_O_bonds": 0}, "structure_from_the_learned_potentials": {"cell_angstrom": [10.5, 10.5, 29.0], "elements": "Si O Si O O O O O O Si O O O O Si Si O Si O Si O O O O Si O Si Si O O Si O O Si Si Si O O O Si O Si O O O Si Si Si Si O O O O O O O O O O O Si Si O O Si O O Si O O O O O O O Hf Hf O O Hf O O O Hf O O Hf O Hf O O Hf O Hf O O Hf Hf O O Hf O O Hf O O O O Hf Hf Hf O O O O O Hf O Hf O O O O O O O O Hf Hf O O O Hf Hf Hf O O O O O O Hf Hf O P O Be O O O O O O Be P Be O P Be O O O O P O O", "tags": "0001010000110101000111100111100111110110010100100001100100011101111000111121211111212121212121111122121121212222111221222221121112212212122212221111111111111111111111", "positions_angstrom": [[9.522, 5.212, 6.438], [1.116, 10.161, 7.648], [8.882, 2.516, 6.431], [2.478, 9.674, 11.858], [2.77, 6.05, 5.605], [8.273, 2.833, 12.489], [8.828, 3.955, 5.654], [6.67, 3.954, 9.004], [2.35, 8.626, 5.723], [1.227, 9.735, 6.059], [9.437, 5.527, 12.628], [7.329, 5.141, 14.233], [7.623, 1.512, 6.164], [4.545, 8.162, 10.26], [9.323, 7.994, 6.377], [3.478, 4.446, 9.136], [2.025, 3.406, 5.343], [4.542, 7.228, 8.888], [2.175, 1.933, 7.394], [3.045, 0.485, 11.078], [8.413, 0.775, 10.807], [0.864, 2.055, 9.45], [2.472, 1.956, 11.518], [5.944, 7.46, 8.07], [6.15, 8.318, 6.69], [4.616, 0.237, 11.262], [8.896, 4.974, 14.039], [10.168, 7.681, 9.49], [2.821, 0.314, 9.474], [8.635, 5.38, 7.805], [1.447, 2.0, 5.936], [6.624, 9.56, 10.254], [6.223, 2.294, 10.879], [6.646, 9.912, 13.756], [9.855, 4.952, 11.178], [1.498, 2.956, 10.655], [1.71, 0.561, 5.216], [4.256, 3.07, 9.404], [10.085, 10.384, 16.204], [3.375, 7.465, 6.174], [9.518, 6.581, 5.595], [7.378, 1.736, 11.8], [7.717, 8.217, 6.27], [4.388, 5.731, 9.462], [3.365, 7.484, 7.799], [2.111, 4.739, 6.319], [1.014, 9.186, 11.378], [8.258, 4.146, 8.781], [6.875, 0.624, 7.33], [3.033, 4.495, 7.615], [9.944, 7.774, 7.884], [8.033, 9.179, 14.086], [0.372, 3.711, 11.549], [5.924, 9.937, 6.782], [8.842, 2.826, 8.029], [8.99, 8.684, 10.034], [4.935, 7.755, 5.718], [0.576, 4.932, 6.817], [10.242, 9.147, 5.689], [1.083, 8.249, 10.042], [8.077, 9.975, 9.759], [5.794, 2.686, 9.399], [5.98, 1.523, 8.322], [10.165, 6.217, 10.197], [5.327, 9.28, 11.179], [8.749, 4.208, 10.286], [6.122, 0.122, 15.222], [1.67, 0.915, 8.546], [10.326, 1.927, 6.059], [8.086, 10.448, 8.175], [2.218, 4.31, 10.11], [0.195, 8.534, 12.6], [8.2, 8.553, 19.277], [8.276, 0.802, 20.059], [1.405, 4.624, 23.78], [9.56, 2.92, 16.516], [8.41, 6.069, 22.25], [8.521, 6.186, 20.169], [5.11, 3.467, 19.491], [9.102, 10.252, 18.464], [10.428, 3.991, 18.028], [1.868, 10.231, 16.96], [6.653, 2.233, 21.774], [10.286, 2.712, 19.718], [1.398, 2.18, 23.717], [9.6, 3.533, 14.483], [3.154, 3.476, 23.356], [1.367, 1.328, 20.075], [6.655, 3.483, 23.36], [9.744, 1.623, 18.086], [4.908, 9.874, 23.777], [3.133, 2.368, 19.652], [10.152, 7.476, 21.759], [3.425, 7.657, 19.639], [0.152, 9.256, 19.062], [6.741, 5.653, 18.375], [6.82, 5.716, 16.085], [10.005, 9.441, 14.198], [6.658, 10.203, 21.963], [8.411, 9.881, 23.774], [6.554, 2.039, 19.604], [3.158, 4.947, 21.965], [3.229, 6.427, 18.104], [6.762, 7.235, 19.67], [10.154, 10.202, 21.953], [1.359, 10.465, 14.542], [3.153, 2.226, 21.769], [3.015, 3.823, 18.097], [4.908, 0.817, 22.254], [10.158, 8.73, 23.343], [1.406, 0.814, 22.242], [10.146, 2.23, 21.763], [10.105, 6.779, 17.645], [2.919, 9.468, 18.994], [4.872, 6.231, 20.171], [8.406, 2.188, 23.726], [4.908, 6.065, 22.253], [6.34, 1.477, 17.548], [3.159, 8.728, 23.347], [6.668, 7.481, 21.768], [3.161, 7.474, 21.764], [3.16, 10.199, 21.956], [4.902, 4.626, 23.785], [6.152, 7.518, 16.383], [5.277, 8.285, 18.801], [1.407, 7.433, 23.712], [4.865, 1.061, 20.208], [1.543, 5.128, 18.347], [10.023, 7.512, 19.617], [8.417, 7.437, 23.725], [6.657, 4.954, 21.971], [1.414, 6.601, 19.93], [8.406, 0.821, 22.248], [1.407, 6.06, 22.246], [4.701, 4.972, 18.235], [4.901, 2.183, 23.73], [1.454, 3.859, 20.015], [4.913, 7.434, 23.723], [8.407, 4.631, 23.781], [10.156, 4.948, 21.96], [5.204, 4.729, 16.385], [6.663, 8.731, 23.353], [10.153, 3.477, 23.352], [1.409, 9.874, 23.767], [3.238, 10.262, 17.719], [0.965, 1.999, 16.049], [9.771, 0.67, 11.696], [8.15, 3.42, 19.522], [5.724, 8.951, 12.762], [0.307, 7.941, 15.472], [8.111, 4.26, 16.952], [9.378, 5.987, 15.325], [0.313, 0.04, 10.882], [7.881, 4.522, 18.479], [7.013, 0.711, 16.384], [9.26, 2.303, 13.502], [6.774, 0.755, 12.891], [0.989, 0.49, 15.907], [5.351, 8.489, 17.216], [3.47, 1.224, 17.994], [9.704, 0.839, 13.226], [7.645, 9.98, 17.05], [8.047, 1.659, 15.756], [0.069, 6.623, 16.148], [1.229, 5.652, 16.252], [4.268, 9.578, 16.86]]}, "structure_after_r2SCAN": {"cell_angstrom": [10.5, 10.5, 29.0], "elements": "Si O Si O O O O O O Si O O O O Si Si O Si O Si O O O O Si O Si Si O O Si O O Si Si Si O O O Si O Si O O O Si Si Si Si O O O O O O O O O O O Si Si O O Si O O Si O O O O O O O Hf Hf O O Hf O O O Hf O O Hf O Hf O O Hf O Hf O O Hf Hf O O Hf O O Hf O O O O Hf Hf Hf O O O O O Hf O Hf O O O O O O O O Hf Hf O O O Hf Hf Hf O O O O O O Hf Hf O P O Be O O O O O O Be P Be O P Be O O O O P O O", "tags": "0001010000110101000111100111100111110110010100100001100100011101111000111121211111212121212121111122121121212222111221222221121112212212122212221111111111111111111111", "positions_angstrom": [[9.522, 5.212, 6.438], [1.116, 10.161, 7.648], [8.882, 2.516, 6.431], [2.498, 9.626, 11.825], [2.77, 6.05, 5.605], [8.364, 2.648, 12.467], [8.828, 3.955, 5.654], [6.67, 3.954, 9.004], [2.35, 8.626, 5.723], [1.227, 9.735, 6.059], [9.347, 5.332, 12.696], [7.197, 4.658, 14.178], [7.623, 1.512, 6.164], [4.477, 8.166, 10.226], [9.323, 7.994, 6.377], [3.489, 4.437, 9.135], [2.025, 3.406, 5.343], [4.542, 7.228, 8.888], [2.175, 1.933, 7.394], [3.047, 0.463, 11.065], [8.416, 0.652, 10.806], [0.855, 2.032, 9.461], [2.463, 1.922, 11.521], [5.944, 7.46, 8.07], [6.15, 8.318, 6.69], [4.621, 0.228, 11.244], [8.776, 4.596, 14.014], [10.157, 7.631, 9.489], [2.834, 0.316, 9.461], [8.635, 5.38, 7.805], [1.447, 2.0, 5.936], [6.586, 9.518, 10.185], [6.271, 2.243, 10.876], [6.6, 9.728, 13.673], [9.835, 4.896, 11.211], [1.504, 2.936, 10.656], [1.71, 0.561, 5.216], [4.276, 3.07, 9.428], [9.96, 9.939, 16.176], [3.375, 7.465, 6.174], [9.518, 6.581, 5.595], [7.387, 1.606, 11.791], [7.717, 8.217, 6.27], [4.394, 5.727, 9.457], [3.365, 7.484, 7.799], [2.111, 4.739, 6.319], [1.06, 9.096, 11.318], [8.258, 4.146, 8.781], [6.875, 0.624, 7.33], [3.033, 4.495, 7.615], [9.944, 7.774, 7.884], [7.968, 8.947, 13.973], [0.39, 3.69, 11.559], [5.924, 9.937, 6.782], [8.842, 2.826, 8.029], [8.962, 8.616, 10.027], [4.935, 7.755, 5.718], [0.576, 4.932, 6.817], [10.242, 9.147, 5.689], [1.106, 8.177, 9.972], [8.056, 9.904, 9.727], [5.811, 2.678, 9.411], [5.98, 1.523, 8.322], [10.125, 6.201, 10.274], [5.292, 9.256, 11.116], [8.754, 4.164, 10.285], [5.985, -0.208, 15.146], [1.67, 0.915, 8.546], [10.326, 1.927, 6.059], [8.086, 10.448, 8.175], [2.222, 4.283, 10.1], [0.23, 8.364, 12.493], [8.015, 8.046, 19.18], [8.073, 0.286, 20.008], [1.216, 4.111, 23.731], [9.422, 2.471, 16.496], [8.221, 5.556, 22.201], [8.348, 5.69, 20.115], [4.92, 2.971, 19.439], [8.92, 9.776, 18.421], [10.222, 3.555, 18.024], [1.722, 9.725, 16.957], [6.464, 1.72, 21.725], [10.114, 2.25, 19.693], [1.209, 1.668, 23.668], [9.564, 3.204, 14.51], [2.964, 2.963, 23.307], [1.186, 0.848, 20.02], [6.466, 2.97, 23.311], [9.556, 1.161, 18.073], [4.719, 9.362, 23.727], [2.951, 1.88, 19.599], [9.963, 6.963, 21.71], [3.248, 7.144, 19.591], [-0.037, 8.806, 19.09], [6.552, 5.14, 18.333], [6.655, 5.212, 16.027], [9.948, 9.089, 14.123], [6.469, 9.69, 21.914], [8.222, 9.368, 23.725], [6.367, 1.553, 19.564], [2.969, 4.434, 21.915], [3.053, 5.937, 18.044], [6.588, 6.724, 19.615], [9.965, 9.689, 21.904], [1.28, 10.074, 14.558], [2.964, 1.713, 21.719], [2.823, 3.334, 18.044], [4.719, 0.305, 22.205], [9.969, 8.217, 23.293], [1.216, 0.302, 22.192], [9.958, 1.717, 21.714], [10.008, 6.393, 17.592], [2.79, 8.974, 18.965], [4.686, 5.727, 20.12], [8.217, 1.675, 23.677], [4.719, 5.552, 22.204], [6.167, 1.06, 17.492], [2.97, 8.215, 23.297], [6.479, 6.968, 21.719], [2.972, 6.962, 21.715], [2.971, 9.686, 21.907], [4.713, 4.114, 23.735], [6.019, 7.02, 16.36], [5.101, 7.766, 18.748], [1.218, 6.92, 23.663], [4.688, 0.557, 20.162], [1.365, 4.658, 18.292], [9.843, 7.043, 19.571], [8.228, 6.924, 23.676], [6.468, 4.441, 21.922], [1.234, 6.108, 19.883], [8.217, 0.309, 22.199], [1.218, 5.548, 22.197], [4.514, 4.468, 18.161], [4.712, 1.67, 23.681], [1.288, 3.389, 19.973], [4.724, 6.921, 23.674], [8.218, 4.118, 23.732], [9.968, 4.435, 21.911], [5.036, 4.223, 16.324], [6.474, 8.218, 23.303], [9.964, 2.964, 23.303], [1.22, 9.362, 23.718], [3.105, 9.77, 17.691], [0.854, 1.545, 16.12], [9.765, 0.483, 11.684], [7.961, 2.931, 19.494], [5.664, 8.832, 12.664], [0.171, 7.483, 15.345], [7.948, 3.781, 16.918], [9.148, 5.6, 15.353], [0.333, -0.055, 10.845], [7.709, 4.032, 18.444], [6.863, 0.311, 16.342], [9.3, 2.025, 13.481], [6.783, 0.621, 12.886], [0.872, 0.046, 15.929], [5.213, 8.004, 17.173], [3.323, 0.738, 17.95], [9.694, 0.56, 13.218], [7.457, 9.552, 16.986], [7.929, 1.238, 15.738], [-0.09, 6.2, 16.086], [1.029, 5.18, 16.178], [4.141, 9.107, 16.82]]}, "run_times": ["melt and quench of 2 cells with the learned potential PET-MAD, 64 runs (166 atoms): 2,256 to 5,092 s each on 4 vCPUs (AMD EPYC, Intel Xeon).", "r²SCAN relaxation, 126 runs (166 atoms): 120 to 810 s each on 16 vCPUs (AMD EPYC, Intel Xeon).", "HSE06 single point, 4 runs (166 atoms): 592 to 668 s each on 16 vCPUs (AMD EPYC, Intel Xeon)."]}